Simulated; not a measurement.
{"formula": "Ce3Au3Bi4", "space_group": "I-43d", "property": "band gap", "method": {"name": "HSE06, without phonons or spin–orbit coupling", "program": "dft", "known_error": "We have no test on such magnets, and in our tests on 44 magnetic insulators of 3d metals HSE06 missed the measured gap by 0.7 eV on average."}, "notes": ["Spin–orbit coupling, which is left out, may narrow or close this gap.", "In our tests on 266 insulators with bismuth, it took 0.45 eV off the gap in the median, and up to 1.7.", "HSE06's band edges were sought on its k-mesh, at points where the ground state's bands lie at or near their edges, and where its own levels pointed to a narrower gap. So a place that symmetry doesn't fix is usually taken from those bands, and is only rough.", "HSE06 with spin–orbit coupling isn't set up here for magnets.", "Coordinates of k are in the reciprocal axes of the conventional cell.", "The remaining notes are on the crystal's structure and ground state.", "r²SCAN leaves the 4f electron of trivalent Ce at the Fermi level, which can make an insulator a metal. A partly filled 4f shell has several states in r²SCAN, and a calculation can end in one that is up to 0.1 eV per atom above the lowest.", "r²SCAN+rVV10 can choose the wrong magnetic order, or give one to a crystal that really has none."], "caution": "The crystal's structure or ground state is in some doubt; see the notes after the results.", "values": {"band_gap_eV": 0.83, "gap_type": "direct", "valence_top_at": "near k = (0.58, 0.02, 0)", "conduction_bottom_at": "near k = (0.58, 0.02, 0)", "least_direct_gap_eV": 0.83, "band_gap_with_spin_orbit_eV": null}, "structure": {"cell": {"a": 10.264}, "sites": [["Ce", "12a", 0.375, 0, 0.25], ["Au", "12b", 0.875, 0, 0.25], ["Bi", "16c", 0.0882, 0.0882, 0.0882]], "relaxed_in": "r²SCAN+rVV10", "starting_structure": "a calculated one from the Materials Project"}, "ground_state": {"method": "r²SCAN+rVV10", "program": "dft", "energy_above_hull_meV_per_atom": 0, "band_gap_eV": 0.47, "magnetic_order": "antiferromagnetic", "kind_of_order_is_decided_in_this_method": false}, "notes_on_the_results": {"notes": ["The valence bands are as high at a point near k = (0.33, 0.33, 0), to within 0.01 eV.", "The remaining notes are on the crystal's structure and ground state.", "The magnetic order is undecided, since the lowest states are too close to rank with confidence.", "The gap depends on the order: in r²SCAN+rVV10 and on the same k-points, another state, with a net moment of 1.0 μB per formula unit, has a gap that is 0.05 eV narrower.", "The magnetic order is in doubt, since the runs that ranked the orders may have filled the orbitals differently."]}, "run_times": {"this_property": ["HSE06 single point with band energies, with its SCF unconverged, 2 runs (20 atoms, 3×3×3 k-mesh, bands at 7 k-points, spin-polarised): 3.1 to 3.2 min each on 32 vCPUs (AMD EPYC).", "PBEsol+U single point, 2 runs (20 atoms, 2×2×2 k-mesh, spin-polarised): 53 s to 6.5 min each on 4 vCPUs (AMD EPYC).", "PBEsol+U search for the lowest filling of the orbitals (20 atoms, 2×2×2 k-mesh, spin-polarised, light settings): 2.5 min on 4 vCPUs (AMD EPYC).", "HSE06 single point with band energies (20 atoms, 3×3×3 k-mesh, bands at 7 k-points, spin-polarised): 59 min on 32 vCPUs (AMD EPYC).", "Together these used 36 vCPU-hours."]}}